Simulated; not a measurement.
{"formula": "CsHgBr3", "space_group": "C2/c", "property": "effective masses", "method": {"name": "r²SCAN+rVV10 without spin–orbit coupling or phonons, as the bare bands' conductivity masses, averaged over each edge's carriers at 300 K", "program": "The DFT code and BoltzTraP2 26.3.1", "known_error": "In our tests against HSE06 with spin–orbit coupling, r²SCAN's mean masses were 8% off for the electrons of 12 semiconductors and 13% off for the holes of nine, which were mostly too light."}, "notes": ["A carrier's mass is the harmonic mean over directions.", "The distance to the next band is the least at one k-point, among the states within 0.1 eV of the edge.", "Spin–orbit coupling on its heavy atoms can change the masses markedly.", "Coordinates of k are in the reciprocal axes of the conventional cell.", "The remaining notes are on the crystal's structure and ground state.", "The gap of a halide in r²SCAN+rVV10 is typically 25 to 35% too narrow, by our tests."], "structure": {"cell": {"a": 23.465, "b": 7.893, "c": 14.179, "beta": 124.77}, "sites": [["Cs", "4c", 0.25, 0.25, 0], ["Cs", "8f", 0.0898, 0.2244, 0.187], ["Hg", "4e", 0, 0.7445, 0.25], ["Hg", "8f", 0.1636, 0.2421, 0.5799], ["Br", "4d", 0.25, 0.25, 0.5], ["Br", "8f", 0.0762, 0.0188, 0.9334], ["Br", "8f", 0.0828, 0.4808, 0.4554], ["Br", "8f", 0.0927, 0.2975, 0.714], ["Br", "8f", 0.2458, 0.0562, 0.7526]], "relaxed_in": "r²SCAN+rVV10", "starting_structure": "a calculated one from the Materials Project"}, "values": {"electron_mass_mₑ": 0.49, "electron_masses_by_direction_mₑ": {"at 10° from a": 0.41, "at 10° from the normal to the ab plane": 0.51, "along b": 0.56}, "electron_density_of_states_mass_mₑ": 0.48, "effective_density_of_conduction_states_at_300_K_per_cm3": 8.5e+18, "conduction_bottom_at": "Γ", "distance_to_the_next_conduction_band_eV": 1.07, "hole_mass_mₑ": 2.0, "hole_masses_by_direction_mₑ": {"along b": 1.5, "at 19° from the normal to the ab plane": 2.1, "at 19° from a": 2.9}, "hole_density_of_states_mass_mₑ": 2.3, "effective_density_of_valence_states_at_300_K_per_cm3": 8.7e+19, "valence_top_at": "zone-boundary point k = (1, 0, 0)", "distance_to_the_next_valence_band_eV": 0.05}, "ground_state": {"method": "r²SCAN+rVV10", "program": "dft", "energy_above_hull_meV_per_atom": 0, "magnetic_order": "none"}, "run_times": {"this_property": ["r²SCAN+rVV10 single point with band energies, 6 runs (30 atoms, 12 k-points): from 15 s (bands at 20 k-points) to 3.3 min (bands at 320 k-points) on 16 vCPUs (AMD EPYC), summing to 9.1 min.", "BoltzTraP2, band interpolation and Boltzmann transport (30 atoms, 8 bands, 483 irreducible k-points): 9 s on 4 vCPUs (AMD EPYC).", "Together these used 2.4 vCPU-hours."]}}